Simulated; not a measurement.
{"subject": "Diffusion of one Bi adatom at a B step (with a triangular microfacet) of Rh(111)", "series": ["Adatoms at a B step (with a triangular microfacet) of Rh(111), in which the adatom changes", "Bi adatoms at a B step (with a triangular microfacet) of metals' close-packed faces, in which the substrate's metal changes"], "substrate": "The cell has Rh₉₆ and one adatom, in 10.69 × 12.54 Å at 90°, and is 24.7 Å high. It was cut from the fcc crystal (a = 3.780 Å in PBEsol), with close-packed rows along x, and its lowest 48 atoms are held. The slab is the vicinal (3 3 2) face, whose straight steps have no kinks and lie only five or six rows apart. The clean slab was relaxed in each semilocal method, also from one random shake, which found nothing lower by over 0.02 eV. No other reconstruction was tried, whatever the real face does.", "method": {"PBEsol": "Plane-wave PAW in the DFT code, with a cutoff of 420 eV (the middle of a smooth one), 3 × 3 k-points centred on Γ, Gaussian smearing of 0.15 eV extrapolated to zero, and a dipole correction. Sites and saddles were run without spin, unless a test of each found a lower magnetic state. Each site and saddle is converged to 0.03 eV/Å on DFT's own forces, and each saddle's DFT curvature along its path is negative or nearly zero, unless a doubt says otherwise. Forces had an SCF tolerance of 1e-6 eV an atom, which is looser than the default. Each energy had the default, and the program's search for lower electronic states. In a magnetic slab that search keeps the order of the slab's moments.", "r²SCAN+rVV10": "Converged in the same way at its own lattice constant (+0.2%), with a cutoff of 450 eV. Its points began at PBEsol's, and it had no search of its own for other sites or paths.", "RPBE": "Converged in the same way at its own lattice constant (+1.9%), with a cutoff of 420 eV. Its points began at PBEsol's, and it had no search of its own for other sites or paths.", "search": "The learned potential PET-MAD-S v1.6.0, corrected to this case's 39 PBEsol points, proposed the structures. From 19 unlike places it found 7 sites and traced 4 paths between sites, and 3 exchanges with one surface atom, of which DFT followed the lowest if it came within about 0.6 eV of the hops. Every energy here is DFT's, but which sites a saddle joins, and the stability of each point in other directions, rest on that corrected potential.", "left_out": "The energies have no zero-point or thermal part, and no spin–orbit coupling. The cell is neutral, and the surface has no defects but those named."}, "known_errors": ["Against 5 measured barriers along steps, r²SCAN+rVV10's median error is 35% (0.27 eV), and against 10 measured Ehrlich–Schwoebel barriers it is 0.15 eV (120% of their mean size), with 0.68 eV the worst. PBEsol's are 39% and 136%, and RPBE's 30% and 98%. Always guessing the median measured value would err by 18% and 0.05 eV (44%), so both miss our marks. It was noticed afterwards that one measured descent probably counts from a trap at the step's brink. Counted so, r²SCAN+rVV10's median error falls to 0.10 eV (85%), which still misses. Real steps have kinks, at which descent can be easier. On flat faces, mostly of metals, r²SCAN+rVV10's barriers have a median error of 26% against 87 measurements, which misses our mark of 20%.", "Against 26 measured adsorption energies of metal atoms, nearly all on metals, r²SCAN+rVV10's median error is 26% (0.53 eV; always guessing the measured median gives 15%), and it binds too strongly in 21. That misses our mark of 10%.", "A harder search from other starts, begun on another potential, was made for 7 random cases of this sort (1 slower one had not ended, and may do worse). It changed none of 27 barriers by over 0.03 eV, and 1 more had a value in only one of the searches. Rearranged structures are only met by chance, and it met one over 0.1 eV below the usual search's lowest in none of those cases.", "In 4 random cases at steps, one more layer with a finer k-mesh and more vacuum changed barriers by a mean of 0.02 eV (4% of their mean size) and at most 0.05 eV, and adsorption energies by a mean of 0.01 eV (1% or less of their mean size) and at most 0.01 eV. It changed one case's Ehrlich–Schwoebel barriers by more, from +0.09 to -0.06 eV by a hop, and from -0.07 to -0.16 by exchange. Wider terraces weren't tried. "], "meanings": "An adsorption energy is from the clean slab and the free atom, and is negative where the atom binds. The terrace's hop runs along the step, between the first and second rows behind the edge's own. A barrier for descending counts from the lowest site at the brink, or from the terrace's if the brink has none. An Ehrlich–Schwoebel barrier is the descent's saddle less that of the terrace's hop. In an exchange the adatom takes the place of an atom of the edge, and pushes it out to the step's foot. Exchange on the terrace and along the foot isn't covered, though on some (100) faces it is the terrace's easier move.", "doubts": ["Some of these results are doubtful; see the notes after them."], "energies_eV": {"barrier for hopping on the terrace": {"PBEsol": 0.184, "r²SCAN+rVV10": 0.2, "RPBE": 0.174}, "barrier for hopping along the step's foot": {"PBEsol": 0.582, "r²SCAN+rVV10": 0.561, "RPBE": 0.492}, "barrier for descending by a hop": {"PBEsol": 0.682, "r²SCAN+rVV10": 0.677, "RPBE": 0.588}, "Ehrlich–Schwoebel barrier, by a hop": {"PBEsol": 0.599, "r²SCAN+rVV10": 0.611, "RPBE": 0.507}, "barrier for descending by exchange": {"PBEsol": 0.665, "r²SCAN+rVV10": 0.55, "RPBE": 0.597}, "Ehrlich–Schwoebel barrier, by exchange": {"PBEsol": 0.582, "r²SCAN+rVV10": 0.483, "RPBE": 0.516}, "energy at the step's foot, from the terrace": {"PBEsol": -0.717, "r²SCAN+rVV10": -0.684, "RPBE": -0.519}, "adsorption energy at the step's foot": {"PBEsol": -5.356, "r²SCAN+rVV10": -5.048, "RPBE": -4.155}}, "agreement_between_methods": ["The barrier for hopping along the step's foot spans 0.090 eV among these 3 methods, or 17% of their mean size.", "The adsorption energy at the step's foot spans 1.201 eV among these 3 methods, or 25% of their mean size.", "Of descent by a hop and descent by exchange, descent by exchange is lower in r²SCAN+rVV10, while the two lie within 0.02 eV in PBEsol and RPBE.", "They agree on the sign of each energy that more than one of them gives."], "rates_per_second": {"about": "At 25, 100, 250 and 400 °C, for crossing one copy of that saddle from the site that its barrier counts from, by transition-state theory with no tunnelling or recrossing. Every method takes PBEsol's prefactors, which treat the adatom alone, on a held slab, as a quantum harmonic oscillator. The prefactors haven't been checked against measurements, and an error of 0.1 eV in a barrier changes a rate 49-fold at 25 °C and 5.6-fold at 400 °C.", "hopping on the terrace": {"prefactor": "1.4e12, 1.4e12, 1.4e12, 1.4e12 (from vibrations of 1.7, 1.8 and 4.1 THz at the site, and 2.3 and 4.2 THz across the saddle)", "note": "The barrier is under 3 kT from 400 °C in RPBE. The motion is then no longer by separate hops, and the rate is only a scale.", "PBEsol": "1.1e9, 4.5e9, 2.3e10, 5.7e10", "r²SCAN+rVV10": "5.7e8, 2.7e9, 1.6e10, 4.3e10", "RPBE": "1.6e9, 6.1e9, 2.9e10, 6.8e10", "fastest_over_slowest": "2.8, 2.2, 1.8, 1.6"}, "hopping along the step's foot": {"prefactor": "1.2e12, 1.2e12, 1.2e12, 1.2e12 (from vibrations of 1.6, 2.4 and 3.3 THz at the site, and 3.2 and 3.4 THz across the saddle)", "PBEsol": "1.7e2, 1.7e4, 3.0e6, 5.3e7", "r²SCAN+rVV10": "3.9e2, 3.2e4, 4.7e6, 7.6e7", "RPBE": "5.8e3, 2.7e5, 2.2e7, 2.5e8", "fastest_over_slowest": "33, 16, 7.4, 4.7"}, "descending by a hop": {"prefactor": "1.2e12, 1.2e12, 1.2e12, 1.2e12 (from vibrations of 1.6, 1.7 and 4.1 THz at the site, and 2.4 and 4.0 THz across the saddle)", "PBEsol": "3.5e0, 7.4e2, 3.2e5, 9.4e6", "r²SCAN+rVV10": "4.3e0, 8.6e2, 3.6e5, 1.0e7", "RPBE": "1.4e2, 1.4e4, 2.6e6, 4.7e7", "fastest_over_slowest": "39, 19, 8, 5.1"}, "descending by exchange": {"prefactor": "1.4e12, 1.4e12, 1.4e12, 1.4e12 (assumed to be that for hopping on the terrace, so these rates may be tenfold off or more)", "PBEsol": "7.8e0, 1.4e3, 5.4e5, 1.4e7", "r²SCAN+rVV10": "6.9e2, 5.1e4, 6.9e6, 1.0e8", "RPBE": "1.1e2, 1.2e4, 2.4e6, 4.6e7", "fastest_over_slowest": "88, 36, 13, 7.3"}}, "sites_and_saddles_in_PBEsol": {"terrace site": {"nearest_neighbours_A": "2 Rh at 2.64, 1 Rh at 2.65", "distance_beyond_the_edge's_row_A": -3.78, "height_over_the_edge's_row_A": 2.2, "most_displaced_atom_of_the_slab": "Rh, by 0.09 Å", "adatom's_Bader_charge_e": 0.48, "adatom's_Hirshfeld_moment_muB": 0.0, "change_in_the_work_function_eV": -0.34, "atoms_around_the_adatom_A": "Bi 0.00 0.00 0.00; Rh -1.39 -0.40 -2.21; Rh 1.39 -0.40 -2.21; Rh 0.00 1.94 -1.80; Rh 0.00 -2.67 -2.64; Rh 2.68 1.90 -1.86; Rh -2.69 1.90 -1.86"}, "saddle on the terrace": {"energy_over_the_terrace_site_eV": 0.184, "nearest_neighbours_A": "2 Rh at 2.58, 1 Rh at 3.09", "distance_beyond_the_edge's_row_A": -3.36, "height_over_the_edge's_row_A": 2.21, "most_displaced_atom_of_the_slab": "Rh, by 0.09 Å", "adatom's_Bader_charge_e": 0.47, "adatom's_Hirshfeld_moment_muB": 0.0, "change_in_the_work_function_eV": -0.36, "adatom's_rough_share_of_the_motion_along_the_path": 0.92, "atoms_around_the_adatom_A": "Bi 0.00 0.00 0.00; Rh 0.69 -0.83 -2.35; Rh -0.72 1.56 -1.93; Rh 1.97 1.47 -1.87; Rh -2.03 -0.78 -2.25; Rh 0.65 3.73 -1.58; Rh 3.34 -0.78 -2.32; Rh -0.70 -3.07 -2.72; Rh -3.38 1.49 -1.94"}, "site at the brink": {"energy_over_the_terrace_site_eV": 0.101, "nearest_neighbours_A": "2 Rh at 2.65, 1 Rh at 2.67", "distance_beyond_the_edge's_row_A": -1.45, "height_over_the_edge's_row_A": 2.18, "most_displaced_atom_of_the_slab": "Rh, by 0.07 Å", "adatom's_Bader_charge_e": 0.45, "adatom's_Hirshfeld_moment_muB": 0.0, "change_in_the_work_function_eV": -0.32, "atoms_around_the_adatom_A": "Bi 0.00 0.00 0.00; Rh 1.39 -0.44 -2.21; Rh -1.39 -0.44 -2.21; Rh 0.00 1.88 -1.89; Rh 0.00 -2.68 -2.63; Rh 2.69 1.83 -1.88; Rh -2.69 1.83 -1.88"}, "saddle of the descent by a hop": {"energy_over_the_terrace_site_eV": 0.783, "nearest_neighbours_A": "2 Rh at 2.55", "distance_beyond_the_edge's_row_A": 1.08, "height_over_the_edge's_row_A": 1.85, "most_displaced_atom_of_the_slab": "Rh, by 0.13 Å", "adatom's_Bader_charge_e": 0.4, "adatom's_Hirshfeld_moment_muB": 0.0, "change_in_the_work_function_eV": -0.3, "adatom's_rough_share_of_the_motion_along_the_path": 1.0, "atoms_around_the_adatom_A": "Bi 0.00 0.00 0.00; Rh -1.45 -0.71 -1.97; Rh 1.45 -0.71 -1.97; Rh 0.00 -2.95 -2.34; Rh 0.00 0.52 -3.86; Rh 4.03 -0.74 -2.01; Rh -4.03 -0.74 -2.01"}, "saddle of the descent by exchange": {"energy_over_the_terrace_site_eV": 0.766, "nearest_neighbours_A": "1 Rh at 2.61, 1 Rh at 2.68, 1 Rh at 2.72, 1 Rh at 2.99, 1 Rh at 3.09", "distance_beyond_the_edge's_row_A": -0.48, "height_over_the_edge's_row_A": 1.5, "most_displaced_atom_of_the_slab": "Rh, by 1.58 Å, with its neighbours 1 Rh at 2.46, 1 Rh at 2.58, 1 Bi at 2.61, 1 Rh at 2.62, 1 Rh at 2.81 Å", "adatom's_Bader_charge_e": 0.41, "adatom's_Hirshfeld_moment_muB": 0.0, "change_in_the_work_function_eV": -0.23, "adatom's_rough_share_of_the_motion_along_the_path": 0.24, "atoms_around_the_adatom_A": "Bi 0.00 0.00 0.00; Rh -0.27 2.29 -1.23; Rh 1.33 -1.53 -1.75; Rh -1.45 -1.51 -1.73; Rh 2.54 0.76 -1.36; Rh -2.64 0.80 -1.39; Rh -0.07 -0.32 -3.70; Rh 1.26 1.98 -3.28; Rh -1.45 1.97 -3.36"}, "site at the step's foot": {"energy_over_the_terrace_site_eV": -0.717, "nearest_neighbours_A": "2 Rh at 2.76, 1 Rh at 2.77, 2 Rh at 2.80", "distance_beyond_the_edge's_row_A": 2.44, "height_over_the_edge's_row_A": 0.19, "most_displaced_atom_of_the_slab": "Rh, by 0.07 Å", "adatom's_Bader_charge_e": 0.46, "adatom's_Hirshfeld_moment_muB": 0.0, "change_in_the_work_function_eV": -0.15, "atoms_around_the_adatom_A": "Bi 0.00 0.00 0.00; Rh 1.36 1.16 -2.10; Rh -1.36 1.16 -2.10; Rh 0.00 -1.15 -2.52; Rh 1.36 -2.38 -0.57; Rh -1.36 -2.38 -0.57; Rh 2.69 -1.11 -2.46; Rh -2.69 -1.11 -2.46; Rh 0.00 3.43 -1.72"}, "saddle along the step's foot": {"energy_over_the_terrace_site_eV": -0.135, "nearest_neighbours_A": "1 Rh at 2.57, 1 Rh at 2.58, 2 Rh at 3.07", "distance_beyond_the_edge's_row_A": 2.44, "height_over_the_edge's_row_A": 0.28, "most_displaced_atom_of_the_slab": "Rh, by 0.15 Å", "adatom's_Bader_charge_e": 0.52, "adatom's_Hirshfeld_moment_muB": 0.0, "change_in_the_work_function_eV": -0.19, "adatom's_rough_share_of_the_motion_along_the_path": 0.98, "atoms_around_the_adatom_A": "Bi 0.00 0.00 0.00; Rh 0.00 1.23 -2.25; Rh 0.00 -2.49 -0.64; Rh -1.34 -1.10 -2.54; Rh 1.34 -1.10 -2.54; Rh -2.69 -2.37 -0.67; Rh 2.69 -2.37 -0.67; Rh -2.69 1.18 -2.22; Rh 2.69 1.18 -2.22; Rh -1.35 3.44 -1.83; Rh 1.35 3.44 -1.83"}}, "clean_surface": {"work_function_eV": {"PBEsol": 5.09, "r²SCAN+rVV10": 5.02, "RPBE": 4.78}, "largest_Hirshfeld_moment_of_an_atom_muB": {"PBEsol": 0.0, "r²SCAN+rVV10": 0.73, "RPBE": 0.0}}, "free_atom": {"moment_muB": {"PBEsol": 3.0, "r²SCAN+rVV10": 3.0, "RPBE": 3.0}}, "notes_on_the_results": {"doubts": ["The clean slab is magnetic in r²SCAN+rVV10 (up to 0.73 μB on an atom), but not in PBEsol and RPBE. That magnetism may be an error of the functional, which its values then carry."]}, "run_times": ["r²SCAN+rVV10 relaxation of a bulk metal in the DFT code (1 atoms): 9 s on 8 vCPUs (AMD EPYC).", "r²SCAN+rVV10 relaxation of a clean slab (96 atoms): 7,066 s on 16 vCPUs (AMD EPYC).", "PBEsol relaxation of a bulk metal in the DFT code (1 atoms): 8 s on 8 vCPUs (AMD EPYC).", "PBEsol relaxation of a clean slab, 2 runs (96 atoms): 196 to 647 s each on 16 vCPUs (AMD EPYC).", "search for sites and paths on the learned potential PET-MAD-S v1.6.0 (97 atoms): 368 s on 8 vCPUs (AMD EPYC).", "PBEsol single points that steer the search in the DFT code, 6 runs (97 atoms): 10 to 22 s each on one H100.", "search for sites and paths on the learned potential PET-MAD-S v1.6.0, corrected to the DFT points so far, 4 runs (97 atoms): 216 to 491 s each on 8 vCPUs (AMD EPYC, Intel Xeon).", "PBEsol points that settle a minimum, and its search for lower states, in the DFT code, 4 runs (97 atoms): 35 to 56 s each on one H100.", "PBEsol points that settle a saddle, and its search for lower states, in the DFT code, 4 runs (97 atoms): 41 to 55 s each on one H100.", "PBEsol single point of a clean slab, with the search for lower states, in the DFT code (96 atoms): 812 s on 16 vCPUs (AMD EPYC).", "PBEsol states of a free atom in the DFT code (1 atoms): 13 s on 8 vCPUs (AMD EPYC).", "PBEsol single points for the adatom's vibrations in the DFT code, 6 runs (97 atoms): 22 to 32 s each on one H100.", "r²SCAN+rVV10 single point of a clean slab, with the search for lower states, in the DFT code (96 atoms): 1,578 s on 16 vCPUs (AMD EPYC).", "r²SCAN+rVV10 states of a free atom in the DFT code (1 atoms): 44 s on 8 vCPUs (AMD EPYC).", "r²SCAN+rVV10 points that settle a minimum, and its search for lower states, in the DFT code, 3 runs (97 atoms): 57 to 70 s each on one H100.", "r²SCAN+rVV10 points that settle a saddle, and its search for lower states, in the DFT code, 4 runs (97 atoms): 74 to 94 s each on one H100.", "RPBE relaxation of a bulk metal in the DFT code (1 atoms): 8 s on 8 vCPUs (AMD EPYC).", "RPBE relaxation of a clean slab, 2 runs (96 atoms): 241 to 549 s each on 16 vCPUs (AMD EPYC).", "RPBE single point of a clean slab, with the search for lower states, in the DFT code (96 atoms): 771 s on 16 vCPUs (AMD EPYC).", "RPBE states of a free atom in the DFT code (1 atoms): 14 s on 8 vCPUs (AMD EPYC).", "RPBE points that settle a minimum, and its search for lower states, in the DFT code, 3 runs (97 atoms): 32 to 53 s each on one H100.", "RPBE points that settle a saddle, and its search for lower states, in the DFT code, 4 runs (97 atoms): 39 to 44 s each on one H100."]}